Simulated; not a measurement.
{"formula": "SrAgTeF", "space_group": "P4/nmm", "property": "vacancy", "of": {"defect": "Te vacancy", "charge": 0}, "method": {"name": "r²SCAN supercell, relaxed in a fixed cell", "program": "dft", "known_error": "In 25 pure metals the vacancy's energy was 0.3 eV from the measured one on average and up to 1.1 eV off, and five vacancies other than O's in compounds with a gap were 0.2 to 1.1 eV too low; no alloy or metallic compound was checked, and of magnetic compounds only two oxides, whose O vacancies were 0.3 and 0.9 eV too high."}, "notes": ["It is in a supercell of 64 atoms that repeats every 12.3 Å.", "In the compound the chemical potential of Te is at most its element's, and wherever it is lower, the vacancy costs less by as much.", "Only the neutral defect was calculated, though in a crystal with a gap a charged one may cost less.", "The values leave out spin–orbit coupling.", "The remaining notes are on the crystal's structure and ground state.", "r²SCAN puts Cu's and Ag's filled d levels too high, so such a compound's gap is typically 0.6 to 1.1 eV too narrow, and can close.", "With spin–orbit coupling a gap in r²SCAN is usually too narrow, so it needn't be nearer the real one than the gap without."], "values": {"formation_energy_with_its_atom_put_in_its_element_eV": 2.26, "the_same_with_no_atom_moved_eV": 3.05, "element_as": "trigonal Te (space group P3_121)", "change_of_net_moment_muB": 0.0}, "structure": {"origin_choice": 2, "cell": {"a": 4.333, "c": 9.697}, "sites": [["Ag", "2a", 0.75, 0.25, 0], ["Sr", "2c", 0.25, 0.25, 0.3657], ["Te", "2c", 0.25, 0.25, 0.8013], ["F", "2b", 0.75, 0.25, 0.5]], "relaxed_in": "r²SCAN", "starting_structure": "a calculated one from the Materials Project"}, "ground_state": {"method": "r²SCAN", "program": "dft", "energy_above_hull_meV_per_atom": 0, "magnetic_order": "none"}, "notes_on_the_results": {"notes": ["Relaxing moves the nearest atoms: 4 Ag by between 1.09 Å inwards and 0.08 Å outwards; 4 Sr by 0.04 Å outwards. The only distance that shortens by 0.4 Å or more, to under 3.6 Å, is Ag–Ag, from 4.33 to 2.84 Å.", "The crystal's gap in r²SCAN is 1.86 eV, and the vacancy leaves no level deep in it, and no free electrons or holes. Its filled levels lie in the valence band or near it, so any electrons that it frees lie that low, which doesn't rule out a deep donor.", "A learned potential (PET-OMat) gave DFT its first guess. It also pushed the atoms around this vacancy to look for other minima, and the lowest that it reached in that way led DFT to the form that counts. Such a search can miss a still lower one. Also relaxed: the same site from its first guess, 0.09 eV higher (its largest move is Ag's 0.37 Å)."]}, "run_times": {"this_property": ["The learned potential PET-OMat, relaxations of a supercell with a vacancy (63 atoms, 1 defect position): 44 s on 16 vCPUs (AMD EPYC).", "r²SCAN relaxation in a fixed cell, 4 runs (9 k-points): from 42 s to 63 s (both of those: 63 atoms, 5 steps) on 16 vCPUs (AMD EPYC), summing to 3.3 min.", "r²SCAN single point, 8 runs (63 atoms): from 28 s (16 k-points) to 57 s (9 k-points, spin-polarised) on 16 vCPUs (AMD EPYC), summing to 5.9 min.", "r²SCAN single point, 3 runs: from 7 s (8 atoms, 72 k-points) to 55 s (63 atoms, 9 k-points) on 4 vCPUs (AMD EPYC), summing to 71 s.", "Together these used 2.7 vCPU-hours.", "Its runs, timed or not, include those on the perfect crystal, but not any shared ones behind its element's energy."]}}